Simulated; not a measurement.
{"formula": "La14CSb8O7", "space_group": "P4bm", "property": "band gap", "method": {"name": "HSE06, without phonons or spin–orbit coupling", "program": "dft", "known_error": "In our tests HSE06 closed several narrow gaps, of up to 0.3 eV, and an optical one of 0.75 eV. A zero can also be false where the real crystal has a lower symmetry."}, "notes": ["The calculation keeps the crystal's symmetry, so it could miss a gap that needs orbitals or charges to order, or atoms to pair."], "values": {"band_gap_eV": 0.0, "band_gap_with_spin_orbit_eV": null}, "structure": {"cell": {"a": 13.171, "c": 9.477}, "sites": [["La", "2a", 0, 0, 0], ["La", "2b", 0.5, 0, 0.0243], ["La", "4c", 0.1094, 0.6094, 0.6859], ["La", "4c", 0.2509, 0.7509, 0.0142], ["La", "8d", 0.0091, 0.7508, 0.3445], ["La", "8d", 0.115, 0.154, 0.6783], ["C", "2a", 0, 0, 0.7494], ["Sb", "2a", 0, 0, 0.373], ["Sb", "2b", 0.5, 0, 0.3846], ["Sb", "4c", 0.2588, 0.7588, 0.3718], ["Sb", "8d", 0.0013, 0.7491, 0.9862], ["O", "2b", 0.5, 0, 0.7887], ["O", "4c", 0.236, 0.736, 0.7738], ["O", "8d", 0.0289, 0.7593, 0.588]], "relaxed_in": "r²SCAN+rVV10", "starting_structure": "a calculated one from the Materials Project"}, "ground_state": {"method": "r²SCAN+rVV10", "program": "dft", "energy_above_hull_meV_per_atom": 17, "band_gap_eV": 0.0, "band_gap_with_spin_orbit_eV": 0.0, "magnetic_order": "none"}, "notes_on_the_results": {"notes": ["HSE06 with spin–orbit coupling wasn't run, since it would probably need more memory than a run is given here."]}, "run_times": {"this_property": ["HSE06 single point with band energies (60 atoms, 2 k-points, bands at 6 k-points): 2.0 min on 32 vCPUs (AMD EPYC)."]}}